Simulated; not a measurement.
{"formula": "SrAgAu2Ge", "space_group": "Imm2", "property": "Mössbauer parameters", "of": {"nucleus": "197Au"}, "method": {"name": "r²SCAN", "program": "dft", "known_error": "Those of linear gold(I) were 11 to 38% too small, and those of square-planar gold(III) up to 1.9 mm/s off, most of all where the measured one is near zero."}, "notes": ["Spin–orbit coupling is left out, which can move the gradients at and beside Au. In our tests it moved some heavy elements' by next to nothing, and Bi's in Bi₂Se₃ by over half.", "Where the asymmetry is near 1, the signs and Vzz's axis say little.", "The line was fitted to shifts from −1.47 to +2.45 mm/s, so one outside that range may be further off."], "values": {"sites": {"Au1": {"isomer_shift_mm_per_s": null, "quadrupole_splitting_mm_per_s": -1.8, "Vzz_1e21_V_per_m2": -15.8, "asymmetry": 0.7, "Vzz_axis": "along c (towards a neighbouring Ge)"}, "Au2": {"isomer_shift_mm_per_s": null, "quadrupole_splitting_mm_per_s": -1.37, "Vzz_1e21_V_per_m2": -11.6, "asymmetry": 0.85, "Vzz_axis": "along a"}}}, "structure": {"cell": {"a": 4.531, "b": 4.604, "c": 10.653}, "sites": [["Sr", "2a", 0, 0, 0], ["Ag", "2b", 0, 0.5, 0.2546], ["Au", "2a", 0, 0, 0.5996], ["Au", "2b", 0, 0.5, 0.7573], ["Ge", "2a", 0, 0, 0.3654]], "relaxed_in": "r²SCAN", "starting_structure": "a calculated one from the Alexandria database"}, "ground_state": {"method": "r²SCAN", "program": "dft", "energy_above_hull_meV_per_atom": 46, "magnetic_order": "none"}, "notes_on_the_results": {"notes": ["The parameters are for atoms at rest. Velocities are for the γ ray of 77.3 keV. The splitting has the sign of eQVzz, for the ground level's tabulated quadrupole moment Q of +547 mb (Stone, IAEA, INDC(NDS)-0833, 2021). A site's number counts its element's sites in the structure's order.", "At Au1 the isomer shift comes out as +4.09 mm/s.", "At Au2 the isomer shift comes out as +2.88 mm/s.", "By Löwdin's projections in the DFT code, Au1's d orbitals hold 9.70 electrons, and dxy + dx²−y² − (dxz + dyz)/2 − dz² is +0.06, with z along the axis of Vzz; Au2's d orbitals hold 9.67 electrons, and dxy + dx²−y² − (dxz + dyz)/2 − dz² is +0.08, with z along the axis of Vzz. These counts move charge from anions to cations, so they compare only between sites with like neighbours, and to about 0.03 electron. A positive imbalance makes Vzz more positive, but uneven p orbitals, which aren't counted, often outweigh it.", "The isomer shift is against a source in Pt, from the density at the nucleus by a straight line that is fitted to the measured shifts of 12 sites. It misses those by nearly a fifth of their range, so the shift isn't given as a value."]}, "run_times": {"this_property": ["r²SCAN single point with electric field gradients (5 atoms, 3,888 k-points): 4.2 min on 4 vCPUs (Intel Xeon).", "r²SCAN single point with electric field gradients on a coarser k-mesh as a check (5 atoms, 1,600 k-points): 48 s on 4 vCPUs (Intel Xeon).", "r²SCAN single point (5 atoms, 864 k-points): 30 s on 4 vCPUs (AMD EPYC).", "Together these used 22 vCPU-minutes."]}}